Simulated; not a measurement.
{"formula": "CeRh2As2", "space_group": "P4/nmm", "property": "a calculation that gave no result", "of": {"calculation": "magnetocrystalline anisotropy", "settings": {"functional": "r2SCAN", "self-consistent": false}}, "method": {"name": "magnetocrystalline anisotropy, for the crystal as relaxed in r²SCAN", "program": "dft"}, "notes": ["The remaining notes are on the crystal's structure and ground state.", "r²SCAN leaves the 4f electron of trivalent Ce at the Fermi level, which can make an insulator a metal. A partly filled 4f shell has several states in r²SCAN, and a calculation can end in one that is up to 0.1 eV per atom above the lowest.", "r²SCAN can give a metal moments that are too large, or that the real one lacks, and can choose the wrong order."], "structure": {"origin_choice": 2, "cell": {"a": 4.324, "c": 9.763}, "sites": [["Ce", "2c", 0.25, 0.25, 0.2555], ["Rh", "2a", 0.75, 0.25, 0], ["Rh", "2c", 0.25, 0.25, 0.6166], ["As", "2b", 0.75, 0.25, 0.5], ["As", "2c", 0.25, 0.25, 0.8657]], "relaxed_in": "r²SCAN", "starting_structure": "a calculated one from the Materials Project"}, "ground_state": {"method": "r²SCAN", "program": "dft", "energy_above_hull_meV_per_atom": 0, "magnetic_order": "ferrimagnetic"}, "notes_on_the_results": {"notes": ["The anisotropy is not settled, since the spins' response to spin–orbit coupling could not be solved."]}, "run_times": {"this_calculation": ["r²SCAN single point with force-theorem magnetic anisotropy, stopped by an error (10 atoms, 216 k-points, spin-polarised): 3.4 min on 16 vCPUs (AMD EPYC)."]}}